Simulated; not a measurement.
{"formula": "AgCuGa2Se4", "space_group": "I-4", "property": "Seebeck coefficient against doping and temperature", "of": {"carriers": "electrons"}, "method": {"name": "Boltzmann equation at a constant relaxation time, on HSE06's bands with spin–orbit coupling, as our own script fitted them to its levels and r²SCAN's", "program": "The DFT code and BoltzTraP2 26.3.1", "known_error": "In our tests on 16 doped crystals with gaps under 1 eV in r²SCAN, it missed 66 measured coefficients by 20 μV/K in the median, and nine in ten by under 70."}, "notes": ["BoltzTraP2 interpolated the bands from 174 k-points that symmetry leaves distinct, and misses further points near the edges by about 3 meV.", "Each mass is that of one parabolic band with as many electrons and the same conductivity or Seebeck coefficient.", "The values without an axis are for grains of all orientations side by side.", "While one sign of carrier conducts, the coefficient depends on how the relaxation time changes with energy, and not on its length. The second set of values has scattering in proportion to the density of states, which in doped crystals missed measurements by more, nearly always falling short, and sometimes had the wrong sign.", "The highest power factor is sought among the dopings of 10¹⁷ to 10²¹ per cm³ that give the coefficient the carriers' own sign, and leave the Fermi level within 0.5 eV of the gap.", "Doping only moves the Fermi level in the static crystal's bands, which is crude at 10²¹ per cm³. Phonon drag and polarons are left out, and whether the crystal can be so doped or so heated isn't calculated.", "The remaining notes are on the crystal's structure and ground state.", "r²SCAN puts Cu's and Ag's filled d levels too high, so such a compound's gap is typically 0.6 to 1.1 eV too narrow, and can close."], "caution": "Some of these results are doubtful; see the notes after them.", "structure": {"cell": {"a": 5.785, "c": 11.144}, "sites": [["Ag", "2a", 0, 0, 0], ["Cu", "2c", 0, 0.5, 0.25], ["Ga", "2b", 0, 0, 0.5], ["Ga", "2d", 0, 0.5, 0.75], ["Se", "8g", 0.2352, 0.2361, 0.3682]], "relaxed_in": "r²SCAN", "starting_structure": "a calculated one from the Materials Project"}, "values": {"net_doping_per_cm3": [1e+18, 1e+19, 1e+20, 1e+21], "seebeck_coefficient_microvolt_per_K": {"300 K": [-223, -78, -22, null], "600 K": [-314, -140, -44, null], "900 K": [-372, -187, -66, null]}, "seebeck_coefficient_with_scattering_by_density_of_states_microvolt_per_K": {"300 K": [-172, -44, -2, null], "600 K": [-256, -89, -6, null], "900 K": [-308, -127, -12, null]}, "seebeck_coefficient_by_axis_microvolt_per_K": {"a": {"300 K": [-223, -78, -22, null], "600 K": [-315, -140, -44, null], "900 K": [-372, -188, -66, null]}, "c": {"300 K": [-223, -78, -22, null], "600 K": [-314, -139, -43, null], "900 K": [-371, -186, -65, null]}}, "conductivity_over_relaxation_time_1e18_per_ohm_m_s": {"300 K": [0.22, 2.0, 13, null], "600 K": [0.2, 1.9, 13, null], "900 K": [0.19, 1.7, 12, null]}, "conductivity_over_relaxation_time_by_axis_1e18_per_ohm_m_s": {"a": {"300 K": [0.22, 2.0, 13, null], "600 K": [0.2, 1.9, 12, null], "900 K": [0.18, 1.7, 12, null]}, "c": {"300 K": [0.23, 2.0, 13, null], "600 K": [0.21, 1.9, 13, null], "900 K": [0.19, 1.8, 12, null]}}, "undoped_seebeck_coefficient_microvolt_per_K": {"900 K": -522}, "undoped_seebeck_coefficient_with_scattering_by_density_of_states_microvolt_per_K": {"900 K": -709}, "undoped_seebeck_coefficient_by_axis_microvolt_per_K": {"a": {"900 K": -528}, "c": {"900 K": -510}}, "undoped_conductivity_over_relaxation_time_1e18_per_ohm_m_s": {"900 K": 0.0018}, "undoped_conductivity_over_relaxation_time_by_axis_1e18_per_ohm_m_s": {"a": {"900 K": 0.0018}, "c": {"900 K": 0.0019}}, "undoped_carriers_of_each_sign_per_cm3": {"900 K": 8300000000000000.0}, "fermi_level_above_the_conduction_band_bottom_eV": {"300 K": [0.01, 0.13, 0.48, null], "600 K": [-0.05, 0.11, 0.47, null], "900 K": [-0.14, 0.07, 0.46, null]}, "conductivity_mass_in_electron_masses": {"300 K": [0.13, 0.14, 0.22, null], "600 K": [0.14, 0.15, 0.22, null], "900 K": [0.15, 0.16, 0.23, null]}, "seebeck_mass_in_electron_masses": {"300 K": [0.12, 0.13, 0.16, null], "600 K": [0.12, 0.13, 0.16, null], "900 K": [0.13, 0.13, 0.16, null]}, "highest_power_factor_over_relaxation_time_1e10_W_per_m_K2_s": {"300 K": 1.3, "600 K": 3.7, "900 K": 6.5}, "doping_at_that_power_factor_per_cm3": {"300 K": 4e+18, "600 K": 1e+19, "900 K": 2e+19}, "seebeck_coefficient_at_that_power_factor_microvolt_per_K": {"300 K": -128, "600 K": -135, "900 K": -138}, "gap_of_these_bands_eV": 1.28}, "ground_state": {"method": "r²SCAN", "program": "dft", "energy_above_hull_meV_per_atom": 11, "magnetic_order": "none"}, "notes_on_the_results": {"notes": ["The bands are r²SCAN's, corrected by a fit to HSE06's own levels at 37 k-points. Near the edges the fit misses a point that is left out of it by about 4 meV, on average.", "The bands have a gap of 1.28 eV, against a gap of 0.55 eV in r²SCAN with spin–orbit coupling.", "Within 0.3 eV of their bottom, the conduction bands have minima at Γ (one valley).", "The undoped values hang on the gap, and the coefficient above all on the assumption that electrons and holes have the same relaxation time. At 900 K they hold only for a perfect crystal, since a real one's defects can outnumber so few carriers. At 300 and 600 K the gap is too wide for the sums to give them.", "A null Seebeck coefficient at one doping is where the Fermi level would lie over 0.5 eV beyond the gap, which wasn't calculated."]}, "run_times": {"this_property": ["r²SCAN+SOC single point with band energies, 6 runs (8 atoms, 5×5×5 k-mesh): from 12 s (bands at 3 k-points) to 44 s (bands at 88 k-points) on 16 vCPUs (AMD EPYC), summing to 2.6 min.", "Gaussian-process model of a hybrid's correction to the bands, 3 runs: 1 to 2 s each on 4 vCPUs (AMD EPYC), summing to 5 s.", "HSE06+SOC single point with band energies, 2 runs (8 atoms, 16 k-points, light settings): 2.9 min (bands at 14 k-points) and 3.4 min (bands at 18 k-points) on 16 vCPUs (AMD EPYC).", "BoltzTraP2, band interpolation and Boltzmann transport (8 atoms, 10 bands, 174 irreducible k-points): 14 s on 4 vCPUs (AMD EPYC).", "BoltzTraP2, band interpolation and search for valleys (8 atoms, 10 bands, 174 irreducible k-points): 10 s on 4 vCPUs (AMD EPYC).", "Together these used 2.4 vCPU-hours."]}}